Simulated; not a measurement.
{"formula": "Ba2Au6GaSi2", "space_group": "R-3m", "property": "plasma frequency and Fermi velocity", "method": {"name": "r²SCAN", "program": "The DFT code and BoltzTraP2 26.3.1", "known_error": "In our tests on 28 metals, its plasma frequencies missed the measured ones by 13% in the median and were mostly too high, most of all in the magnets Fe and FeSn, at 1.7 and 2.6 times the measured."}, "notes": ["BoltzTraP2 interpolated the bands from 231 irreducible k-points. The sums over the Fermi surface are at 300 K, without spin–orbit coupling. The plasma frequency is Drude's, unscreened. All electrons are taken to have one mean free path λ, which isn't calculated. Correlations that make electrons heavier are left out."], "values": {"plasma_frequency_eV": 3.18, "rms_fermi_velocity_1e5_m_per_s": 5.33, "resistivity_times_mean_free_path_1e-16_ohm_m2": 28.7, "lowest_plasma_frequency_eV": 2.99, "highest_plasma_frequency_eV": 3.27, "resistivity_times_mean_free_path_along_best_axis_1e-16_ohm_m2": 26.8, "resistivity_times_mean_free_path_along_worst_axis_1e-16_ohm_m2": 33.5}, "structure": {"cell": {"a": 6.924, "c": 19.93}, "sites": [["Ba", "6c", 0, 0, 0.2676], ["Au", "18h", 0.1362, 0.8638, 0.0995], ["Ga", "3a", 0, 0, 0], ["Si", "6c", 0, 0, 0.4407]], "relaxed_in": "r²SCAN", "starting_structure": "a calculated one from the Alexandria database"}, "ground_state": {"method": "r²SCAN", "program": "dft", "energy_above_hull_meV_per_atom": 83, "magnetic_order": "none"}, "notes_on_the_results": {"notes": ["The plasma frequency is 3.27 eV in the ab plane and 2.99 along c, with a root mean square of 3.18. On their own k-mesh, these sums have 0.34 states per eV and atom at the Fermi level.", "The resistivity times λ is 26.8 × 10⁻¹⁶ Ω m² in the ab plane and 33.5 along c, with a harmonic mean of 28.7."]}, "run_times": {"this_property": ["r²SCAN single point with band energies (11 atoms, 196 k-points, bands at 40 k-points): 27 s on 4 vCPUs (Intel Xeon).", "r²SCAN single point with band energies, 4 runs (11 atoms, 196 k-points): from 17 s (bands at 94 k-points) to 63 s (bands at 320 k-points) on 16 vCPUs (Intel Xeon), summing to 2.5 min.", "BoltzTraP2, band interpolation and Boltzmann transport, 3 runs (11 atoms, 5 bands): from 4 s (40 irreducible k-points) to 4 s (231 irreducible k-points) on 4 vCPUs (Intel Xeon), summing to 12 s.", "Together these used 42 vCPU-minutes."]}}